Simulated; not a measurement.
{"formula": "CuI", "space_group": "F-43m", "property": "the elastic constants, and the bulk, shear and Young's moduli", "method": {"name": "small strains, starting from the crystal as relaxed in r²SCAN", "program": "VASP 6.6.1", "run_in": "r²SCAN", "as_run": ["VASP strained the relaxed crystal, in r²SCAN."], "in_general": "The cell is strained slightly along each independent direction, its atoms are relaxed, and the elastic constants are read from the stresses, in the ground state's own method and magnetic order. The moduli are Hill's means for a dense polycrystal at 0 K. They say how a perfect crystal gives at first, and nothing of when it yields or breaks. Our DFT code, VASP or ABINIT gives the forces and stresses, and our own scripts fit the constants to them. Outside our DFT code they also relax the atoms, and they correct VASP's stress for its cutoff."}, "notes": ["VASP strained the relaxed crystal, in r²SCAN."], "structure": {"cell": {"a": 6.02}, "sites": [["Cu", "4a", 0, 0, 0], ["I", "4c", 0.25, 0.25, 0.25]], "relaxed_in": "r²SCAN", "starting_structure": "a measured one from the Crystallography Open Database"}, "values": {"bulk_modulus_in_GPa": 44, "shear_modulus_in_GPa": 16, "Young's_modulus_in_GPa": 44}, "notes_on_the_results": {"notes": ["Elastic constants in GPa (atoms relaxed under strains of about 1%): C₁₁ = 55.8, C₁₂ = 37.4, C₄₄ = 23.9.", "A polycrystal, by Hill's mean: bulk modulus 43.5 GPa, shear modulus 16.3 GPa, Young's modulus 43.5 GPa, Poisson's ratio 0.33."]}, "run_times": {"this_calculation": ["The learned potential PET-OMat, finite-difference Hessian to precondition DFT's relaxation, 2 runs (2 atoms): 9 s each on 4 vCPUs (AMD EPYC).", "VASP, r²SCAN relaxation in a fixed cell for the elastic constants, 2 runs (2 atoms, 7×7×7 k-mesh, 2 steps): 82 to 86 s each on 4 vCPUs (AMD EPYC).", "Together these used 12 vCPU-minutes."]}}